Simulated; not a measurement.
{"formula": "LiGaSe2", "space_group": "Pna2_1", "property": "a U for most anions' p and metals' d shells, and the gap", "method": {"name": "ACBN0, starting from the crystal as relaxed in r²SCAN", "program": "Octopus 16.4; Quantum ESPRESSO 7.5", "run_in": "PBEsol+U by ACBN0", "as_run": ["Octopus calculated a U, less its J, for each shell below, from its own orbitals and occupations by ACBN0, self-consistently in PBEsol, without spin or spin–orbit coupling and with no atom moved."], "by_quantity": ["band gap: PBEsol with ACBN0's U's"], "in_general": "ACBN0 gives most anions' p shells and most metals' filled or filling d shells a U, from their Hartree–Fock energy, self-consistently in PBEsol without spin–orbit coupling. Its orbitals aren't orthogonalised, which can change gaps by 1 eV. A magnet starts from its ground state's order, and its orbitals' states aren't searched. On 67 crystals, four magnetic, our tests missed measured gaps by 0.5 eV on average, and by up to 2.4. Octopus calculates the U's and the bands, and Quantum ESPRESSO checks the gap with the same U's. Our own scripts read the gaps from them."}, "notes": ["Octopus calculated a U, less its J, for each shell below, from its own orbitals and occupations by ACBN0, self-consistently in PBEsol, without spin or spin–orbit coupling and with no atom moved.", "The band edges were sought on the k-mesh, and at the ground state's own edges and nearest valleys."], "structure": {"cell": {"a": 6.878, "b": 8.278, "c": 6.591}, "sites": [["Li", "4a", 0.0875, 0.1218, 0], ["Ga", "4a", 0.0729, 0.626, 0.0032], ["Se", "4a", 0.0662, 0.6184, 0.3704], ["Se", "4a", 0.0937, 0.1346, 0.3871]], "relaxed_in": "r²SCAN", "starting_structure": "a measured one from the Crystallography Open Database"}, "values": {"band_gap_by_ACBN0_in_eV": 3.21, "mean_U_of_the_most_electronegative_anion's_p_shell_by_ACBN0_in_eV": 4.9}, "notes_on_the_results": {"notes": ["Hubbard U: Ga 3d 19.90, Se1 4p 4.91 and Se2 4p 4.97 eV. No other shell gets one. A state counts towards a U by its share on that shell, so the U is smaller, often by half, where the shell's band mixes with another.", "Band gap: those U's give 3.21 eV (Quantum ESPRESSO, which checks it, gives 3.25 eV). It is direct. In plain PBEsol, on the same structure, the gap is 2.12 eV."]}, "run_times": {"this_calculation": ["Octopus, PBEsol ACBN0 self-consistent DFT+U ground state with a second run without U (16 atoms, 2×2×2 k-mesh, 40×42×50 real-space grid): 29 min on 16 vCPUs (AMD EPYC)."]}}